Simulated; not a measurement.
{"formula": "SrZr4(AsO4)6", "space_group": "R-3", "property": "electric field gradients and quadrupole couplings", "method": {"name": "r²SCAN", "program": "dft", "known_error": "In our tests on 74 crystals, 83 quadrupole couplings of various elements lay typically 10% from the measured ones, and within 25% four times in five, though small ones can be far off."}, "notes": ["The gradients are for atoms at rest. Vzz is the tensor's principal value of largest size. A coupling is the size of eQVzz/h, for the isotope's tabulated quadrupole moment Q (Stone, IAEA, INDC(NDS)-0833, 2021). A site's number counts its element's sites in the structure's order.", "The remaining notes are on the crystal's structure and ground state.", "The gap in r²SCAN is typically 20 to 30% too narrow, by our tests."], "structure": {"cell": {"a": 8.992, "c": 24.056}, "sites": [["Sr", "3a", 0, 0, 0], ["Zr", "6c", 0, 0, 0.1469], ["Zr", "6c", 0, 0, 0.3561], ["As", "18f", 0.0073, 0.287, 0.7477], ["O", "18f", 0.0131, 0.1811, 0.0862], ["O", "18f", 0.0019, 0.8111, 0.192], ["O", "18f", 0.0727, 0.2191, 0.4016], ["O", "18f", 0.0805, 0.216, 0.696]], "relaxed_in": "r²SCAN", "starting_structure": "a calculated one from the Materials Project"}, "values": {"sites": {"Sr": {"Vzz_1e21_V_per_m2": -12.0, "asymmetry": 0.0, "isotope": "87Sr", "quadrupole_coupling_size_MHz": 88.8, "highest_NQR_line_MHz": 14.8}, "Zr1": {"Vzz_1e21_V_per_m2": -3.46, "asymmetry": 0.0, "isotope": "91Zr", "quadrupole_coupling_size_MHz": 14.7, "highest_NQR_line_MHz": 4.42}, "Zr2": {"Vzz_1e21_V_per_m2": 2.42, "asymmetry": 0.0, "isotope": "91Zr", "quadrupole_coupling_size_MHz": 10.3, "highest_NQR_line_MHz": 3.09}, "As": {"Vzz_1e21_V_per_m2": -2.01, "asymmetry": 0.7, "Vzz_axis": "at 24° to its shortest bond (to O)", "isotope": "75As", "quadrupole_coupling_size_MHz": 15.1, "highest_NQR_line_MHz": 8.17}, "O1": {"Vzz_1e21_V_per_m2": 12.4, "asymmetry": 0.23, "isotope": "17O", "quadrupole_coupling_size_MHz": 7.7, "highest_NQR_line_MHz": 2.28}, "O2": {"Vzz_1e21_V_per_m2": 12.6, "asymmetry": 0.08, "isotope": "17O", "quadrupole_coupling_size_MHz": 7.8, "highest_NQR_line_MHz": 2.34}, "O3": {"Vzz_1e21_V_per_m2": 13.0, "asymmetry": 0.02, "isotope": "17O", "quadrupole_coupling_size_MHz": 8.05, "highest_NQR_line_MHz": 2.41}, "O4": {"Vzz_1e21_V_per_m2": 12.9, "asymmetry": 0.1, "isotope": "17O", "quadrupole_coupling_size_MHz": 7.98, "highest_NQR_line_MHz": 2.39}}}, "ground_state": {"method": "r²SCAN", "program": "dft", "energy_above_hull_meV_per_atom": 0, "magnetic_order": "none"}, "notes_on_the_results": {"notes": ["By Löwdin's projections, As's p orbital along the axis of Vzz holds 0.64 electrons, and the two across it 0.65 each on average. These counts move charge from anions to cations, so they compare only between sites with like neighbours, and to about 0.03 electron. In our tests an imbalance of under 0.2 electron followed the gradient poorly."]}, "run_times": {"this_property": ["r²SCAN single point with electric field gradients (35 atoms, 81 k-points): 11 s on 16 vCPUs (AMD EPYC).", "r²SCAN single point (35 atoms, 81 k-points): 17 s on 16 vCPUs (AMD EPYC).", "Together these used 7.5 vCPU-minutes."]}}